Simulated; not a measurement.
{"formula": "Ag2BeSnSe4", "space_group": "I-4", "property": "vacancy", "of": {"defect": "Be vacancy", "charge": 0}, "method": {"name": "r²SCAN+rVV10 supercell, relaxed in a fixed cell", "program": "dft", "known_error": "In 25 pure metals the vacancy's energy was 0.3 eV from the measured one on average and up to 1.1 eV off, and five vacancies other than O's in compounds with a gap were 0.2 to 1.1 eV too low; no alloy or metallic compound was checked, and of magnetic compounds only two oxides, whose O vacancies were 0.3 and 0.9 eV too high."}, "notes": ["It is in a supercell of 64 atoms that repeats every 11.9 Å.", "In the compound the chemical potential of Be is at most its element's, and wherever it is lower, the vacancy costs less by as much.", "This functional tends to spread holes that may really be localised, with a distortion and a deep level, and no starting structure was made to localise a single one.", "Only the neutral defect was calculated, though in a crystal with a gap a charged one may cost less.", "The values leave out spin–orbit coupling.", "The remaining notes are on the crystal's structure and ground state.", "r²SCAN+rVV10 puts Cu's and Ag's filled d levels too high, so such a compound's gap is typically 0.6 to 1.1 eV too narrow, and can close."], "caution": "Some of these results are doubtful; see the notes after them.", "structure": {"cell": {"a": 5.965, "c": 10.844}, "sites": [["Ag", "2a", 0, 0, 0], ["Ag", "2c", 0, 0.5, 0.25], ["Be", "2b", 0, 0, 0.5], ["Sn", "2d", 0, 0.5, 0.75], ["Se", "8g", 0.2159, 0.227, 0.6127]], "relaxed_in": "r²SCAN+rVV10", "starting_structure": "a calculated one from the Alexandria database"}, "values": {"formation_energy_with_its_atom_put_in_its_element_eV": 2.81, "the_same_with_no_atom_moved_eV": 3.13, "element_as": "hcp Be (space group P6_3/mmc)", "change_of_net_moment_muB": null}, "ground_state": {"method": "r²SCAN+rVV10", "program": "dft", "energy_above_hull_meV_per_atom": 15, "magnetic_order": "none"}, "notes_on_the_results": {"notes": ["Relaxing moves the nearest atoms: 4 Se by 0.13 Å inwards.", "It has a moment of 0.64 μB. This cell's electrons don't divide between the spins in whole numbers, as a lone defect's would, so its moment is unsure. The crystal's gap in r²SCAN+rVV10 is 0.87 eV, and the vacancy leaves 2.0 holes in the valence band or near it. Electrons or holes crowd the band of so small a cell, and an estimate of that, 0.06 eV, has been taken off the energy.", "A learned potential (PET-OMat) gave DFT its first guess, and found no other low minimum by pushing the atoms around this vacancy. Two further starting structures for DFT had a new bond between two of the vacancy's anions. Those gave no clearly lower form. Also relaxed: the same site from a starting structure with bonded anions, 0.31 eV higher (its largest move is Se's 0.64 Å and its shortest new contact is Se–Se at 2.46 Å). A hybrid might put the form with bonded anions lowest, since a functional without exact exchange favours holes that are spread out. HSE with 34.5% exact exchange and spin–orbit coupling puts the Te–Te pair of CdTe's Cd vacancy 0.52 eV under the tetrahedral form (Kavanagh et al., arXiv:2103.00984)."]}, "run_times": {"this_property": ["The learned potential PET-OMat, relaxations of a supercell with a vacancy (63 atoms, 1 defect position): 31 s on 16 vCPUs (AMD EPYC).", "r²SCAN+rVV10 relaxation in a fixed cell, 6 runs (2×2×2 k-mesh): from 30 s (64 atoms, 6 steps) to 1.7 min (63 atoms, 8 steps) on 16 vCPUs (AMD EPYC), summing to 5.7 min.", "r²SCAN+rVV10 single point, 9 runs: from 44 s (63 atoms, 2×2×2 k-mesh, spin-polarised) to 1.9 min (63 atoms, 32 k-points, spin-polarised) on 16 vCPUs (AMD EPYC), summing to 10 min.", "r²SCAN+rVV10 single point (8 atoms, 4×4×4 k-mesh): 8 s on 4 vCPUs (Intel Xeon).", "Together these used 4.4 vCPU-hours.", "Its runs, timed or not, include those on the perfect crystal, but not any shared ones behind its element's energy."]}}